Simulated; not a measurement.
{"formula": "W3Mo5", "space_group": "Pmm2", "property": "plasma frequency and Fermi velocity", "method": {"name": "r²SCAN", "program": "The DFT code and BoltzTraP2 26.3.1", "known_error": "In our tests on 28 metals, its plasma frequencies missed the measured ones by 13% in the median and were mostly too high, most of all in the magnets Fe and FeSn, at 1.7 and 2.6 times the measured."}, "notes": ["BoltzTraP2 interpolated the bands from 13398 irreducible k-points. The sums over the Fermi surface are at 300 K, without spin–orbit coupling. The plasma frequency is Drude's, unscreened. All electrons are taken to have one mean free path λ, which isn't calculated. Correlations that make electrons heavier are left out."], "values": {"plasma_frequency_eV": 7.73, "rms_fermi_velocity_1e5_m_per_s": 8.63, "resistivity_times_mean_free_path_1e-16_ohm_m2": 7.49, "lowest_plasma_frequency_eV": 7.67, "highest_plasma_frequency_eV": 7.84, "resistivity_times_mean_free_path_along_best_axis_1e-16_ohm_m2": 7.24, "resistivity_times_mean_free_path_along_worst_axis_1e-16_ohm_m2": 7.7}, "structure": {"cell": {"a": 3.158, "b": 4.467, "c": 8.929}, "sites": [["W", "1a", 0, 0, 0], ["W", "1b", 0, 0.5, 0.2506], ["W", "1c", 0.5, 0, 0.2508], ["Mo", "1a", 0, 0, 0.5008], ["Mo", "1b", 0, 0.5, 0.7502], ["Mo", "1c", 0.5, 0, 0.7504], ["Mo", "1d", 0.5, 0.5, 0.0002], ["Mo", "1d", 0.5, 0.5, 0.5009]], "relaxed_in": "r²SCAN", "starting_structure": "a calculated one from the Alexandria database"}, "ground_state": {"method": "r²SCAN", "program": "dft", "energy_above_hull_meV_per_atom": 7, "magnetic_order": "none"}, "notes_on_the_results": {"notes": ["The plasma frequency is 7.84 eV along a, 7.69 along b and 7.67 along c, with a root mean square of 7.73. On their own k-mesh, these sums have 0.48 states per eV and atom at the Fermi level.", "The resistivity times λ is 7.24 × 10⁻¹⁶ Ω m² along a, 7.54 along b and 7.70 along c, with a harmonic mean of 7.49."]}, "run_times": {"this_property": ["r²SCAN single point with band energies (8 atoms, 378 k-points, bands at 115 k-points): 26 s on 4 vCPUs (AMD EPYC).", "r²SCAN single point with band energies, 24 runs (8 atoms, 378 k-points): from 17 s (bands at 320 k-points) to 61 s (bands at 288 k-points) on 16 vCPUs, summing to 11 min.", "BoltzTraP2, band interpolation and Boltzmann transport, 4 runs (8 atoms, 12 bands): from 15 s (115 irreducible k-points) to 52 s (1,866 irreducible k-points) on 4 vCPUs (AMD EPYC), summing to 1.9 min.", "BoltzTraP2, band interpolation and Boltzmann transport, 2 runs (8 atoms, 12 bands): 91 s (4,950 irreducible k-points) and 13 min (13,398 irreducible k-points) on 32 vCPUs.", "Together these used 11 vCPU-hours."]}}